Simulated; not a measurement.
{"formula": "Y6C3Se2", "space_group": "C2/m", "property": "electric field gradients and quadrupole couplings", "method": {"name": "r²SCAN", "program": "dft", "known_error": "In our tests on 74 crystals, none a known magnet or with a U, 83 quadrupole couplings lay typically 10% from the measured ones, but small ones can be far off, and in four salts with nearly degenerate d orbitals Fe's Mössbauer splittings were mostly 1.6 to 3 times too large."}, "notes": ["The gradients are for atoms at rest. Vzz is the tensor's principal value of largest size. A site's number counts its element's sites in the structure's order.", "The gradients are those of the magnetic state, whose order, uneven filling of the orbitals or slight distortion can give a site a gradient or an asymmetry that the structure's symmetry forbids. Where it makes a site's atoms differ, the largest is given."], "caution": "Some of these results are doubtful; see the notes after them.", "values": {"sites": {"Y1": {"Vzz_1e21_V_per_m2": 5.43, "asymmetry": 0.18}, "Y2": {"Vzz_1e21_V_per_m2": 5.37, "asymmetry": 0.14}, "C1": {"Vzz_1e21_V_per_m2": 0.6, "asymmetry": 0.08, "Vzz_axis": "at 85° to its shortest bond (to Y)"}, "C2": {"Vzz_1e21_V_per_m2": 0.47, "asymmetry": 0.27, "Vzz_axis": "along c"}, "Se": {"Vzz_1e21_V_per_m2": 0.26, "asymmetry": 0.37}}}, "structure": {"cell": {"a": 6.428, "b": 11.135, "c": 6.935, "beta": 108.11}, "sites": [["Y", "4i", 0.2636, 0, 0.8031], ["Y", "8j", 0.2319, 0.1686, 0.2011], ["C", "2a", 0, 0, 0], ["C", "4g", 0, 0.3312, 0], ["Se", "4h", 0, 0.1659, 0.5]], "relaxed_in": "r²SCAN", "starting_structure": "a calculated one from the Alexandria database"}, "ground_state": {"method": "r²SCAN", "program": "dft", "energy_above_hull_meV_per_atom": 0, "magnetic_order": "ferromagnetic", "kind_of_order_is_decided_in_this_method": false}, "notes_on_the_results": {"notes": ["By Löwdin's projections, C1's p orbital along the axis of Vzz holds 1.17 electrons, and the two across it 1.18 each on average; C2's p orbital along the axis of Vzz holds 1.17 electrons, and the two across it 1.18 each on average. These counts move charge from anions to cations, so they compare only between sites with like neighbours, and to about 0.03 electron. In our tests an imbalance of under 0.2 electron followed the gradient poorly.", "At Y1, Y2 and Se, a coarser mesh of k-points may change the gradient by up to a quarter, or by 0.04 × 10²¹ V/m² where it is small.", "The remaining notes are on the crystal's structure and ground state.", "The magnetic order is undecided, since a rougher run with opposed spins, which are slight within the atomic spheres, ended near or below parallel spins and wasn't followed up. DFT often gives a metal weak moments that the real one lacks, so this one's may not be real."]}, "run_times": {"this_property": ["r²SCAN single point with electric field gradients, 2 runs (11 atoms, spin-polarised): 56 s (448 k-points) and 73 s (900 k-points) on 16 vCPUs (AMD EPYC).", "r²SCAN single point (11 atoms, 448 k-points, spin-polarised): 69 s on 16 vCPUs (AMD EPYC).", "Together these used 53 vCPU-minutes."]}}